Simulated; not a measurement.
{"material": "amorphous Ta₀.₇Zr₀.₃O₂.₃₅ on SiGe", "family": "amorphous insulators on silicon, germanium and other cubic channels", "design": {"channel": "SiGe", "host": "Ta", "guest": "Zr", "share": 0.3, "nitrogen": 0}, "what": "one periodic stack of amorphous Ta₀.₇Zr₀.₃O₂.₃₅ and SiGe(001), with two interfaces", "formula": "Ta24Zr10Ge44O96Si44", "method": "A stack is periodic, with two abrupt interfaces on SiGe(001), and has no native oxide, interlayer, hydrogen or fixed charge. The insulator has just enough extra anions to take the electrons of the faces' cut bonds. The channel is an unstrained, ordered cell of eight atoms, and not a random alloy. The insulator was melted and quenched between the faces by the learned potential PET-MAD, with every mass set to 25 u, under restraints that keep the channel whole, its back bonds free of anions, the anions apart and the film unpolarised. Then r²SCAN relaxed it for up to about eight steps at one k-point, with the channel's inner planes held, and lined up the two sides by the potentials at their atoms. The insulator's edges are medians over 6 cells of the glass alone, which PET-MAD quenched and r²SCAN relaxed. They are from PBE0 with 1/ε∞ of exact exchange, in one snapshot of PET-MAD's zero-point and 300 K vibrations. The channel's edges are HSE06's at r²SCAN's lattice, with the valence edge raised as spin–orbit coupling raises r²SCAN's. The code is our DFT code, but for the channel's lattice and spin–orbit shift and the glass's ε∞, which are VASP's.", "check_against_measurements": {"summary": "This method failed its check, against internal photoemission from one group on 12 channels and photoemission from seven groups on silicon. Between channels, a change in the insulator's conduction edge over the channel's valence edge was 0.68 eV off (root mean square), where 0.5 was allowed and predicting no change gives 0.70. A change of insulator was 0.69 eV off for electrons, against 0.64, and 0.87 for holes, against 0.92. Without silica, both were about twice as far off as predicting no change. Against internal photoemission, the conduction edges of insulators other than silica lay 0.5 eV too low on silicon, on average, and 0.5 eV too high on germanium. Barriers for holes were 0.7 eV too high on average, and Al₂O₃'s and HfO₂'s on silicon 0.9 to 2.3 eV too high. Nine of the alloy channels weren't compared, SiGe among them. The channel's gap, which the barrier for electrons subtracts, is unchecked, as are the density, the permittivity and the bonds.", "properties": {}}, "caveats": ["The potential feels no long-range field, and it sets where the ions near the interface end up, and so the interface's dipole. Melting eight pairs again in r²SCAN moved their mean barriers by up to 0.7 eV, and the standard errors leave that out.", "A stack has a gap if r²SCAN gives it over 0.3 eV at its one k-point. The others are averaged in, and the mean is unsound if they are the majority.", "By our own rule, a cell is partly crystallised if its cations' strongest Bragg peak is over half a perfect crystal's. Glassy ones have 0.15 to 0.4 of it, and some lie between.", "The hybrid's gaps of these glasses can miss those of real films by about 2 eV either way. Silica's is 9.9 eV against a measured 8.9 (Afanas'ev and Stesmans, 2000)."], "this_stack": {"electron_barrier_ev": 0.924, "hole_barrier_ev": 3.736, "r2scan_gap_at_one_k_point_ev": 0.963}, "mean_of_all_stacks": {"electron_barrier_ev": 1.213, "hole_barrier_ev": 3.449, "percent_with_a_gap": 100.0}, "partly_crystallised": false, "strongest_bragg_peak_of_the_cations": 0.239, "mean_atom_of_the_channel_faces": {"bonds_to_insulator_anions": 2.125, "bonds_to_insulator_cations": 0.0, "bonds_along_the_face": 0.0, "share_with_under_four_bonds": 0.0}, "largest_force_left_ev_angstrom": 0.286, "quench_ps": 13.8, "structure_from_learned_potential": {"lattice_angstrom": [[11.106, 0.0, 0.0], [0.0, 11.106, 0.0], [0.0, 0.0, 31.962]], "sites_fractional": [["Si", 0.0382, 0.016, 0.4373], ["Ge", 0.2408, 0.2356, 0.4313], ["Si", 0.9819, 0.4587, 0.4287], ["Ge", 0.281, 0.7638, 0.4298], ["Si", 0.4886, 0.9675, 0.4381], ["Ge", 0.7748, 0.2639, 0.4164], ["Si", 0.5874, 0.4991, 0.458], ["Ge", 0.7331, 0.744, 0.4366], ["Si", 0.1271, 0.3716, 0.3862], ["Ge", 0.3954, 0.1226, 0.3944], ["Si", 0.1289, 0.8758, 0.3912], ["Ge", 0.4026, 0.6041, 0.3947], ["Si", 0.6184, 0.3938, 0.3914], ["Ge", 0.8972, 0.1086, 0.3879], ["Si", 0.6194, 0.8726, 0.3899], ["Ge", 0.8838, 0.6247, 0.3942], ["Si", 0.0057, 0.2464, 0.3451], ["Ge", 0.2535, 0.0054, 0.3488], ["Si", 0.0049, 0.7511, 0.3491], ["Ge", 0.2536, 0.5083, 0.3482], ["Si", 0.5066, 0.2552, 0.3492], ["Ge", 0.7477, 0.9985, 0.3479], ["Si", 0.4996, 0.7449, 0.3476], ["Ge", 0.749, 0.5095, 0.3478], ["Si", 0.1223, 0.125, 0.3041], ["Ge", 0.3778, 0.375, 0.3041], ["Si", 0.1223, 0.625, 0.3041], ["Ge", 0.3778, 0.875, 0.3041], ["Si", 0.6223, 0.125, 0.3041], ["Ge", 0.8778, 0.375, 0.3041], ["Si", 0.6223, 0.625, 0.3041], ["Ge", 0.8778, 0.875, 0.3041], ["Si", 0.0027, 0.0, 0.2606], ["Ge", 0.2472, 0.25, 0.2606], ["Si", 0.0027, 0.5, 0.2606], ["Ge", 0.2472, 0.75, 0.2606], ["Si", 0.5027, 0.0, 0.2606], ["Ge", 0.7472, 0.25, 0.2606], ["Si", 0.5027, 0.5, 0.2606], ["Ge", 0.7472, 0.75, 0.2606], ["Si", 0.1223, 0.375, 0.2172], ["Ge", 0.3778, 0.125, 0.2172], ["Si", 0.1223, 0.875, 0.2172], ["Ge", 0.3778, 0.625, 0.2172], ["Si", 0.6223, 0.375, 0.2172], ["Ge", 0.8778, 0.125, 0.2172], ["Si", 0.6223, 0.875, 0.2172], ["Ge", 0.8778, 0.625, 0.2172], ["Si", 0.0027, 0.25, 0.1737], ["Ge", 0.2472, 0.0, 0.1737], ["Si", 0.0027, 0.75, 0.1737], ["Ge", 0.2472, 0.5, 0.1737], ["Si", 0.5027, 0.25, 0.1737], ["Ge", 0.7472, 0.0, 0.1737], ["Si", 0.5027, 0.75, 0.1737], ["Ge", 0.7472, 0.5, 0.1737], ["Si", 0.1223, 0.125, 0.1303], ["Ge", 0.3778, 0.375, 0.1303], ["Si", 0.1223, 0.625, 0.1303], ["Ge", 0.3778, 0.875, 0.1303], ["Si", 0.6223, 0.125, 0.1303], ["Ge", 0.8778, 0.375, 0.1303], ["Si", 0.6223, 0.625, 0.1303], ["Ge", 0.8778, 0.875, 0.1303], ["Si", 0.0053, 0.9997, 0.0881], ["Ge", 0.2371, 0.2584, 0.0877], ["Si", 0.9998, 0.5052, 0.0865], ["Ge", 0.2445, 0.7518, 0.0852], ["Si", 0.5022, 0.9983, 0.0856], ["Ge", 0.7487, 0.247, 0.0872], ["Si", 0.5012, 0.5034, 0.0867], ["Ge", 0.7395, 0.758, 0.0863], ["Si", 0.1146, 0.3839, 0.0412], ["Ge", 0.3757, 0.1342, 0.0489], ["Si", 0.1201, 0.8824, 0.0417], ["Ge", 0.392, 0.6456, 0.0433], ["Si", 0.623, 0.37, 0.0448], ["Ge", 0.8852, 0.1259, 0.0463], ["Si", 0.6114, 0.8725, 0.0375], ["Ge", 0.8815, 0.6412, 0.0457], ["Si", 0.0101, 0.2371, 0.9998], ["Ge", 0.2354, 0.0359, 0.0024], ["Si", 0.9731, 0.7876, 0.9992], ["Ge", 0.2745, 0.4961, 0.0047], ["Si", 0.4699, 0.2755, 0.0053], ["Ge", 0.7631, 0.9963, 0.0024], ["Si", 0.5368, 0.7249, 0.985], ["Ge", 0.7353, 0.5219, 0.0076], ["O", 0.9926, 0.9736, 0.4831], ["O", 0.3749, 0.3591, 0.5791], ["O", 0.0303, 0.2081, 0.5187], ["O", 0.191, 0.2833, 0.903], ["Ta", 0.0419, 0.8321, 0.9019], ["O", 0.4595, 0.487, 0.4843], ["O", 0.8806, 0.339, 0.8742], ["O", 0.9376, 0.5481, 0.7698], ["O", 0.4767, 0.5565, 0.6887], ["O", 0.7941, 0.0144, 0.877], ["O", 0.4018, 0.8113, 0.7133], ["O", 0.429, 0.8928, 0.8582], ["Ta", 0.0541, 0.3398, 0.8685], ["O", 0.6502, 0.941, 0.6893], ["Ta", 0.2283, 0.0188, 0.6122], ["O", 0.1177, 0.9327, 0.6506], ["Ta", 0.3781, 0.3755, 0.5193], ["O", 0.7806, 0.35, 0.5623], ["O", 0.7971, 0.0846, 0.529], ["Ta", 0.5727, 0.1158, 0.9192], ["O", 0.2832, 0.2867, 0.4833], ["Ta", 0.8953, 0.9958, 0.6251], ["O", 0.7792, 0.4026, 0.7086], ["O", 0.0471, 0.0774, 0.772], ["Ta", 0.8095, 0.8687, 0.843], ["O", 0.5069, 0.2005, 0.9636], ["O", 0.5184, 0.0984, 0.7844], ["O", 0.7067, 0.1887, 0.4589], ["O", 0.6195, 0.6407, 0.4538], ["O", 0.735, 0.2208, 0.8126], ["O", 0.2592, 0.6226, 0.7173], ["O", 0.8541, 0.7515, 0.8027], ["O", 0.99, 0.1089, 0.5971], ["O", 0.3732, 0.3741, 0.991], ["O", 0.7129, 0.5415, 0.8751], ["O", 0.7441, 0.0514, 0.6201], ["O", 0.176, 0.1287, 0.7107], ["Ta", 0.7604, 0.6472, 0.9143], ["O", 0.6825, 0.2403, 0.8974], ["O", 0.7968, 0.5706, 0.6105], ["O", 0.4266, 0.4553, 0.7695], ["Zr", 0.5759, 0.9639, 0.6304], ["O", 0.7374, 0.9549, 0.7951], ["O", 0.3194, 0.9238, 0.786], ["Ta", 0.4365, 0.7089, 0.6688], ["O", 0.5902, 0.5914, 0.9984], ["O", 0.6458, 0.7374, 0.9448], ["O", 0.6656, 0.7848, 0.8673], ["O", 0.8831, 0.7464, 0.8929], ["Zr", 0.7038, 0.3728, 0.8489], ["O", 0.5646, 0.9973, 0.4818], ["O", 0.5902, 0.3726, 0.6239], ["O", 0.5164, 0.1383, 0.6341], ["O", 0.9321, 0.0756, 0.6823], ["O", 0.2049, 0.7208, 0.4791], ["O", 0.2489, 0.5026, 0.5309], ["Zr", 0.3759, 0.0536, 0.825], ["Ta", 0.8585, 0.2463, 0.6985], ["Ta", 0.304, 0.773, 0.7649], ["Ta", 0.428, 0.2781, 0.6284], ["Ta", 0.0639, 0.0051, 0.7207], ["Zr", 0.6933, 0.2703, 0.5127], ["O", 0.0038, 0.6783, 0.7059], ["O", 0.8647, 0.8787, 0.985], ["O", 0.0299, 0.7398, 0.9557], ["Ta", 0.7515, 0.4076, 0.6139], ["O", 0.2963, 0.7, 0.6383], ["O", 0.0757, 0.5026, 0.8836], ["O", 0.1662, 0.0064, 0.5575], ["Ta", 0.6935, 0.9543, 0.5172], ["O", 0.9102, 0.8932, 0.5743], ["O", 0.5179, 0.2724, 0.5223], ["O", 0.7361, 0.0845, 0.9559], ["O", 0.279, 0.1757, 0.622], ["O", 0.9297, 0.2599, 0.9589], ["Ta", 0.6795, 0.1048, 0.778], ["Ta", 0.0042, 0.0643, 0.5366], ["Ta", 0.1725, 0.1127, 0.9125], ["O", 0.9218, 0.8896, 0.7359], ["O", 0.3806, 0.3476, 0.6783], ["Zr", 0.2341, 0.5866, 0.8956], ["O", 0.6206, 0.9175, 0.5666], ["O", 0.1852, 0.7589, 0.888], ["O", 0.3755, 0.9484, 0.6175], ["O", 0.7566, 0.8236, 0.487], ["O", 0.8025, 0.5366, 0.9556], ["O", 0.0585, 0.9789, 0.9286], ["Zr", 0.8497, 0.1663, 0.9092], ["O", 0.8607, 0.3042, 0.642], ["O", 0.4312, 0.7575, 0.9509], ["O", 0.8858, 0.3586, 0.4433], ["O", 0.1254, 0.1534, 0.9842], ["O", 0.7005, 0.4674, 0.793], ["O", 0.4733, 0.1327, 0.8739], ["O", 0.2893, 0.0365, 0.9499], ["O", 0.5584, 0.7775, 0.6376], ["O", 0.2095, 0.3751, 0.7358], ["O", 0.6849, 0.4323, 0.4874], ["Zr", 0.1421, 0.7381, 0.6731], ["O", 0.1417, 0.1162, 0.4441], ["Ta", 0.4301, 0.5295, 0.8268], ["O", 0.003, 0.6558, 0.5416], ["O", 0.1534, 0.855, 0.7281], ["Ta", 0.5083, 0.8028, 0.8956], ["O", 0.0528, 0.5067, 0.4706], ["O", 0.282, 0.4837, 0.8434], ["O", 0.9832, 0.278, 0.7316], ["O", 0.0164, 0.1621, 0.8837], ["O", 0.242, 0.5433, 0.9534], ["Ta", 0.1303, 0.601, 0.5093], ["Ta", 0.3441, 0.4708, 0.7202], ["O", 0.3799, 0.8776, 0.4513], ["Zr", 0.7773, 0.83, 0.7047], ["O", 0.4305, 0.6403, 0.8765], ["Ta", 0.1502, 0.2326, 0.7626], ["O", 0.554, 0.9501, 0.9255], ["O", 0.232, 0.0494, 0.8653], ["O", 0.8573, 0.8283, 0.6483], ["O", 0.7248, 0.6682, 0.7252], ["O", 0.2817, 0.1839, 0.7924], ["O", 0.1646, 0.712, 0.7931], ["O", 0.7307, 0.1617, 0.725], ["O", 0.4199, 0.6798, 0.7926], ["O", 0.5268, 0.4075, 0.8486], ["Ta", 0.787, 0.5258, 0.749], ["O", 0.0806, 0.3163, 0.8124], ["Zr", 0.9116, 0.7118, 0.5945], ["Zr", 0.0034, 0.7262, 0.7661], ["O", 0.985, 0.8925, 0.8497], ["O", 0.0549, 0.6813, 0.6227]]}, "structure_after_r2scan": {"lattice_angstrom": [[11.106, 0.0, 0.0], [0.0, 11.106, 0.0], [0.0, 0.0, 31.962]], "sites_fractional": [["Si", 0.0357, 0.012, 0.4343], ["Ge", 0.2355, 0.2288, 0.4289], ["Si", 0.9811, 0.4547, 0.4275], ["Ge", 0.2838, 0.7625, 0.4283], ["Si", 0.4948, 0.9598, 0.4381], ["Ge", 0.7765, 0.2598, 0.4161], ["Si", 0.5865, 0.4843, 0.4571], ["Ge", 0.7316, 0.73, 0.4357], ["Si", 0.1264, 0.3679, 0.3851], ["Ge", 0.3986, 0.1196, 0.396], ["Si", 0.1314, 0.8713, 0.3907], ["Ge", 0.4011, 0.5994, 0.3951], ["Si", 0.6231, 0.3861, 0.391], ["Ge", 0.8958, 0.1069, 0.3869], ["Si", 0.6214, 0.8638, 0.3899], ["Ge", 0.8857, 0.6222, 0.3939], ["Si", 0.0036, 0.2446, 0.3442], ["Ge", 0.2542, 0.0046, 0.3488], ["Si", 0.0046, 0.7505, 0.3483], ["Ge", 0.2522, 0.5071, 0.3476], ["Si", 0.5052, 0.2532, 0.349], ["Ge", 0.746, 0.9952, 0.3476], ["Si", 0.4958, 0.7412, 0.3473], ["Ge", 0.7485, 0.5078, 0.3475], ["Si", 0.1223, 0.125, 0.3041], ["Ge", 0.3778, 0.375, 0.3041], ["Si", 0.1223, 0.625, 0.3041], ["Ge", 0.3778, 0.875, 0.3041], ["Si", 0.6223, 0.125, 0.3041], ["Ge", 0.8778, 0.375, 0.3041], ["Si", 0.6223, 0.625, 0.3041], ["Ge", 0.8778, 0.875, 0.3041], ["Si", 0.0027, 0.0, 0.2606], ["Ge", 0.2472, 0.25, 0.2606], ["Si", 0.0027, 0.5, 0.2606], ["Ge", 0.2472, 0.75, 0.2606], ["Si", 0.5027, 0.0, 0.2606], ["Ge", 0.7472, 0.25, 0.2606], ["Si", 0.5027, 0.5, 0.2606], ["Ge", 0.7472, 0.75, 0.2606], ["Si", 0.1223, 0.375, 0.2172], ["Ge", 0.3778, 0.125, 0.2172], ["Si", 0.1223, 0.875, 0.2172], ["Ge", 0.3778, 0.625, 0.2172], ["Si", 0.6223, 0.375, 0.2172], ["Ge", 0.8778, 0.125, 0.2172], ["Si", 0.6223, 0.875, 0.2172], ["Ge", 0.8778, 0.625, 0.2172], ["Si", 0.0027, 0.25, 0.1737], ["Ge", 0.2472, 0.0, 0.1737], ["Si", 0.0027, 0.75, 0.1737], ["Ge", 0.2472, 0.5, 0.1737], ["Si", 0.5027, 0.25, 0.1737], ["Ge", 0.7472, 0.0, 0.1737], ["Si", 0.5027, 0.75, 0.1737], ["Ge", 0.7472, 0.5, 0.1737], ["Si", 0.1223, 0.125, 0.1303], ["Ge", 0.3778, 0.375, 0.1303], ["Si", 0.1223, 0.625, 0.1303], ["Ge", 0.3778, 0.875, 0.1303], ["Si", 0.6223, 0.125, 0.1303], ["Ge", 0.8778, 0.375, 0.1303], ["Si", 0.6223, 0.625, 0.1303], ["Ge", 0.8778, 0.875, 0.1303], ["Si", 0.0065, 0.9983, 0.0891], ["Ge", 0.2408, 0.2561, 0.0879], ["Si", 0.002, 0.5039, 0.0869], ["Ge", 0.2459, 0.7491, 0.0853], ["Si", 0.5025, 0.9968, 0.0856], ["Ge", 0.7477, 0.2466, 0.0876], ["Si", 0.5019, 0.4998, 0.0858], ["Ge", 0.7398, 0.7566, 0.0864], ["Si", 0.1186, 0.3817, 0.0417], ["Ge", 0.3793, 0.1338, 0.0477], ["Si", 0.1204, 0.8799, 0.0422], ["Ge", 0.3842, 0.634, 0.0416], ["Si", 0.6206, 0.3619, 0.0429], ["Ge", 0.8853, 0.1237, 0.0482], ["Si", 0.6096, 0.8688, 0.037], ["Ge", 0.8808, 0.6361, 0.0458], ["Si", 0.0104, 0.2373, 0.0036], ["Ge", 0.2333, 0.0357, 0.0045], ["Si", 0.9722, 0.7836, 0.0014], ["Ge", 0.2757, 0.4821, 0.0012], ["Si", 0.4742, 0.2646, 0.9999], ["Ge", 0.7662, 0.9897, 0.006], ["Si", 0.5262, 0.7152, 0.9891], ["Ge", 0.7353, 0.5156, 0.0086], ["O", 0.9814, 0.97, 0.4795], ["O", 0.3505, 0.3435, 0.5768], ["O", 0.0152, 0.2057, 0.5169], ["O", 0.1842, 0.2796, 0.9021], ["Ta", 0.0384, 0.8247, 0.9062], ["O", 0.4548, 0.4736, 0.4814], ["O", 0.8725, 0.3318, 0.8743], ["O", 0.8722, 0.5485, 0.7759], ["O", 0.4531, 0.5426, 0.6901], ["O", 0.7446, 0.0287, 0.8849], ["O", 0.3626, 0.7976, 0.7125], ["O", 0.4163, 0.878, 0.8603], ["Ta", 0.045, 0.3277, 0.8677], ["O", 0.6218, 0.9301, 0.6828], ["Ta", 0.1982, 0.0049, 0.6109], ["O", 0.0896, 0.9167, 0.6494], ["Ta", 0.3656, 0.3694, 0.5168], ["O", 0.7636, 0.3162, 0.563], ["O", 0.7891, 0.0732, 0.5259], ["Ta", 0.5858, 0.0914, 0.9153], ["O", 0.268, 0.2858, 0.4811], ["Ta", 0.8591, 0.9869, 0.6217], ["O", 0.737, 0.3777, 0.7219], ["O", 0.0126, 0.0584, 0.7685], ["Ta", 0.7981, 0.8792, 0.8494], ["O", 0.5125, 0.1828, 0.9599], ["O", 0.4968, 0.0776, 0.781], ["O", 0.6963, 0.183, 0.456], ["O", 0.6217, 0.6255, 0.454], ["O", 0.699, 0.2496, 0.8082], ["O", 0.2334, 0.6, 0.7173], ["O", 0.8422, 0.7709, 0.8075], ["O", 0.963, 0.0913, 0.5941], ["O", 0.3781, 0.3645, 0.9852], ["O", 0.7083, 0.5406, 0.875], ["O", 0.7117, 0.0482, 0.6161], ["O", 0.1488, 0.1051, 0.7089], ["Ta", 0.7532, 0.6449, 0.9156], ["O", 0.6771, 0.2522, 0.904], ["O", 0.7698, 0.5582, 0.601], ["O", 0.4065, 0.4316, 0.7691], ["Zr", 0.5421, 0.9475, 0.6249], ["O", 0.7317, 0.9758, 0.8037], ["O", 0.2921, 0.901, 0.7894], ["Ta", 0.4025, 0.691, 0.6696], ["O", 0.5909, 0.5846, 0.0005], ["O", 0.6352, 0.7272, 0.9464], ["O", 0.6585, 0.7828, 0.871], ["O", 0.8766, 0.747, 0.8963], ["Zr", 0.6816, 0.3695, 0.856], ["O", 0.5761, 0.9801, 0.4821], ["O", 0.5632, 0.3602, 0.6205], ["O", 0.4867, 0.123, 0.6281], ["O", 0.9005, 0.0641, 0.6785], ["O", 0.2021, 0.7218, 0.4771], ["O", 0.2479, 0.5056, 0.5291], ["Zr", 0.3663, 0.0316, 0.8258], ["Ta", 0.8276, 0.2391, 0.7012], ["Ta", 0.2727, 0.7547, 0.7652], ["Ta", 0.4, 0.2642, 0.6257], ["Ta", 0.0297, 0.9879, 0.7167], ["Zr", 0.6746, 0.2501, 0.511], ["O", 0.9778, 0.6479, 0.7066], ["O", 0.8654, 0.8737, 0.9849], ["O", 0.0307, 0.7322, 0.9581], ["Ta", 0.7235, 0.3962, 0.6097], ["O", 0.2628, 0.6783, 0.6385], ["O", 0.0682, 0.4911, 0.8799], ["O", 0.1408, 0.9943, 0.5558], ["Ta", 0.6982, 0.9285, 0.5196], ["O", 0.8607, 0.8824, 0.5678], ["O", 0.4991, 0.2585, 0.5202], ["O", 0.7392, 0.0832, 0.9608], ["O", 0.25, 0.1609, 0.6212], ["O", 0.9269, 0.2716, 0.9638], ["Ta", 0.6563, 0.1092, 0.7815], ["Ta", 0.9842, 0.0612, 0.5323], ["Ta", 0.1709, 0.1102, 0.9158], ["O", 0.884, 0.8677, 0.7301], ["O", 0.3581, 0.3336, 0.6765], ["Zr", 0.2278, 0.5729, 0.8921], ["O", 0.6026, 0.8952, 0.5655], ["O", 0.1707, 0.7451, 0.885], ["O", 0.3449, 0.9323, 0.6148], ["O", 0.7584, 0.8005, 0.4878], ["O", 0.7982, 0.5336, 0.9556], ["O", 0.0719, 0.9665, 0.9332], ["Zr", 0.8431, 0.1801, 0.9171], ["O", 0.8251, 0.3128, 0.6473], ["O", 0.4229, 0.7417, 0.952], ["O", 0.8831, 0.3581, 0.4432], ["O", 0.1209, 0.1517, 0.9849], ["O", 0.6218, 0.5014, 0.7989], ["O", 0.4931, 0.1085, 0.8679], ["O", 0.2906, 0.0406, 0.9522], ["O", 0.5228, 0.7616, 0.638], ["O", 0.1904, 0.3475, 0.7356], ["O", 0.6765, 0.4167, 0.4896], ["Zr", 0.1084, 0.718, 0.6722], ["O", 0.1377, 0.1112, 0.4447], ["Ta", 0.4333, 0.5142, 0.8253], ["O", 0.0002, 0.6569, 0.5399], ["O", 0.1163, 0.8367, 0.7269], ["Ta", 0.4976, 0.7879, 0.8982], ["O", 0.0525, 0.5055, 0.469], ["O", 0.2798, 0.4743, 0.8404], ["O", 0.9613, 0.2645, 0.7297], ["O", 0.0061, 0.1553, 0.8908], ["O", 0.2383, 0.5323, 0.9501], ["Ta", 0.1283, 0.6025, 0.5073], ["Ta", 0.3205, 0.4503, 0.7208], ["O", 0.3816, 0.8756, 0.4512], ["Zr", 0.7419, 0.8134, 0.6974], ["O", 0.4288, 0.6293, 0.8742], ["Ta", 0.1286, 0.2059, 0.762], ["O", 0.5411, 0.9363, 0.9283], ["O", 0.2299, 0.0486, 0.8678], ["O", 0.8277, 0.8173, 0.6424], ["O", 0.6869, 0.6561, 0.7223], ["O", 0.259, 0.1512, 0.7899], ["O", 0.1289, 0.694, 0.791], ["O", 0.7134, 0.1337, 0.727], ["O", 0.3919, 0.664, 0.7904], ["O", 0.5056, 0.3912, 0.8575], ["Ta", 0.7246, 0.5199, 0.754], ["O", 0.0641, 0.2921, 0.8116], ["Zr", 0.8845, 0.7003, 0.5869], ["Zr", 0.9678, 0.7116, 0.7649], ["O", 0.9615, 0.9169, 0.8609], ["O", 0.016, 0.6737, 0.6224]]}, "definitions": "The barrier for holes is the channel's valence edge less the insulator's, and that for electrons is the insulator's conduction edge less the channel's. By our own rule, the glass's valence edge passes over one filled level for every 20 anions, which in oxides usually puts it 0.2 to 0.7 eV under the highest, and with nitrogen can put it further. Its conduction edge passes over up to as many empty levels that are spread over fewer than ten atoms.", "run_times": ["r²SCAN and HSE06 on the channel's crystal in our DFT code (8 atoms): 40 s on 16 vCPUs (AMD EPYC).", "melt, quench and vibrations of the glass with PET-MAD, 6 runs (97 atoms): 1,960 to 2,048 s each on 4 vCPUs (AMD EPYC).", "r²SCAN relaxation of the glass in our DFT code, 6 runs (97 atoms): 258 to 1,275 s each on 16 vCPUs (AMD EPYC, Intel Xeon).", "levels of the glass in our DFT code, once with HSE06 and twice with dielectric-dependent PBE0, 6 runs (97 atoms): 197 to 772 s each on 16 vCPUs (AMD EPYC, Intel Xeon).", "melt and quench of the insulator on the channel with PET-MAD, 10 runs (218 atoms): 694 to 1,165 s each on 16 vCPUs (AMD EPYC, Intel Xeon).", "r²SCAN relaxation of the stack in our DFT code, 10 runs (218 atoms): 186 to 633 s each on 16 vCPUs (AMD EPYC, Intel Xeon)."]}